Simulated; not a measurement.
{"formula": "Sr3ZnTc2O9", "space_group": "P-3m1", "property": "band gap", "method": {"name": "HSE06, without phonons or spin–orbit coupling", "program": "dft", "known_error": "In our one test on a magnet of a 4d or 5d metal HSE06's gap was about 2 eV wider than the measured one, and in 44 magnetic insulators of 3d metals it missed by 0.7 eV on average."}, "notes": ["Whether the gap is direct is judged in the zone of the magnetic cell, which is twice as large as the crystal's primitive cell and folds its bands.", "The remaining notes are on the crystal's structure and ground state.", "r²SCAN can choose the wrong magnetic order, or give one to a crystal that really has none."], "caution": "Some of these results are doubtful; see the notes after them.", "structure": {"cell": {"a": 5.583, "c": 6.859}, "sites": [["Sr", "1a", 0, 0, 0], ["Sr", "2d", "1/3", "2/3", 0.3446], ["Zn", "1b", 0, 0, 0.5], ["Tc", "2d", "1/3", "2/3", 0.8324], ["O", "3e", 0.5, 0, 0], ["O", "6i", 0.1715, 0.8285, 0.6749]], "relaxed_in": "r²SCAN", "starting_structure": "a calculated one from the Alexandria database"}, "values": {"band_gap_eV": 1.38, "gap_type": "indirect, but nearly direct", "least_direct_gap_eV": 1.4}, "ground_state": {"method": "r²SCAN", "program": "dft", "energy_above_hull_meV_per_atom": 3, "band_gap_eV": 0.12, "magnetic_order": "antiferromagnetic", "kind_of_order_is_decided_in_this_method": false}, "notes_on_the_results": {"notes": ["HSE06's state is the lower of two that were found with the d or f orbitals filled differently, by 10 meV per atom.", "HSE06 can hold up moments and open a false gap in a compound of a 4d or 5d metal that is really a metal, as many ruthenates and molybdates are.", "The remaining notes are on the crystal's structure and ground state.", "The magnetic order is in doubt, since the runs that ranked the orders may have filled the orbitals differently.", "In its magnetic order, a distortion strains the crystal by up to 1.8% and shifts atoms by up to 0.03 Å, which is averaged out in the structure that is given."]}, "run_times": {"this_property": ["HSE06 single point with band energies, 2 runs (30 atoms, 30 k-points, bands at 10 k-points, spin-polarised): 83 s to 7.2 min each on 16 vCPUs.", "PBEsol+U single point, 6 runs (30 atoms, 12 k-points, spin-polarised): 18 to 32 s each on 4 vCPUs (Intel Xeon), summing to 2.6 min.", "PBEsol+U search for the lowest filling of the orbitals (30 atoms, 12 k-points, spin-polarised, light settings): 9.5 min on 4 vCPUs (Intel Xeon).", "Together these used 3.1 vCPU-hours."]}}